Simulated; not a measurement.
{"material": "amorphous SiO₂/largely crystalline HfO₂ with an oxide layer of 50% B and 50% P", "family": "dipole layers between amorphous silica and largely crystalline hafnia", "design": {"dopant": "P", "codopant": "B", "share": 50}, "added_cations_1e14_per_cm2": {"B": 3.63, "P": 3.63}, "method": "Learned potentials made this structure. NEP89 quenched the two films, and PET-MAD relaxed them, and then, with every mass set to 25 u, melted the middle of the stack at 5000 K, held it at 3200 K for 4.5 ps, cooled it to 1400 K in 9 ps and then to 100 K, and relaxed it. r²SCAN at 500 eV (PAW, Γ point, dipole correction) then relaxed it for up to 12 steps, towards 0.12 eV/Å. Atoms tagged 0 stayed where the potentials put them, and those tagged 2 moved as one body. The undoped stacks' and crystalline oxides' values were calculated beforehand in the DFT code, with the same PAW files. A threshold shift is the vacuum step of a blank, which is the same stack with a layer of HfO₂, less this stack's. In trials with P alone, no chain of bonds joined the silica to the hafnia in 3 of 16 cells. The shift of such a cell is that of two separate faces with the oxide between them, and not of a bonded gate stack.", "check_against_measurements": "This method missed its check: for six elements, differences between mean shifts were 0.32 V off, where 0.25 was allowed and predicting no change gives 0.44. That supports a large change's direction, and not its size. The other quantities are unchecked. No measured shift was compared for B. No measured shift was compared for P.", "limits": "There is no silicon channel, gate metal or fixed charge, and the layer was put at the interface by hand. The potentials have no explicit long-range electrostatics. PET-MAD's energies favour large dipoles more than r²SCAN's do, so it probably exaggerates differences between layers. The slab's free faces can set its gap. The melt's height is fixed by an assumed volume for each oxide, which the added thickness mostly repeats.", "note": "This is one small glass. Its step scatters from glass to glass by 0.6 to 1.2 V, depending on the layer, so only the mean of many is a prediction. A state's shares are as the DFT code divides it among the atoms, and another division would give other shares.", "zero_of_the_shifts": "The blank only adds HfO₂ to HfO₂, which should shift nothing, yet its vacuum step lies 0.26 ± 0.05 V from that of the stack with no layer, for an unknown cause. So the zero of these shifts is unsure by about that much, and those from the blank were mostly more negative than the measured ones.", "threshold_shift_of_all_cells_V": {"mean": -0.343, "standard_error": 0.113, "cells": 126, "mean_from_the_stack_with_no_layer": -0.078}, "r2SCAN": {"vacuum_step_hafnia_less_silica_eV": -0.099, "slab_gap_eV": 3.706, "highest_filled_state_shares": {"Si": 0.0, "O": 0.96, "Hf": 0.04, "B": 0.0, "P": 0.0}, "lowest_empty_state_shares": {"Si": 0.0, "O": 0.4, "Hf": 0.58, "B": 0.01, "P": 0.01}, "threshold_shift_V": -1.142, "largest_force_left_eV_per_angstrom": 0.075, "dopants": {"B": {"effective_coordination_number": 2.96, "oxygen_bond_angstrom": 1.363, "share_of_its_oxygens_on_Si": 0.27, "share_of_its_oxygens_on_Hf": 0.64}, "P": {"effective_coordination_number": 3.96, "oxygen_bond_angstrom": 1.535, "share_of_its_oxygens_on_Si": 0.19, "share_of_its_oxygens_on_Hf": 0.81}}, "Si_O_Si_bridges": 44, "oxygens_on_one_Si": 8, "O_O_bonds": 0}, "structure_from_the_learned_potentials": {"cell_angstrom": [10.5, 10.5, 30.0], "elements": "Si Si O O O O Si Si O Si Si Si O O Si O O O O O Si Si Si O Si Si O O Si Si O Si O O O O O Si Si O O O O O O O O O O O Si O Si O O O Si O O O Si O O O O O O O O Si Si O O O O O Hf Hf Hf O O O Hf O O O O O Hf O Hf O Hf O O O O Hf O O Hf O Hf Hf Hf O O Hf Hf O Hf O O O O O Hf O O O O O Hf Hf Hf O Hf O Hf O O O O O O Hf O O O O O Hf O Hf O O O O B O P P P O B P O O O O B O B O O O O O", "tags": "111011101000100000101010100111110001000011100110010010100101111001100101112111111212122221212121122212221112112222121112212121122211112222221121111111111111111111111111", "positions_angstrom": [[3.554, 0.883, 14.114], [8.099, 1.032, 9.416], [1.843, 5.718, 9.811], [2.651, 1.291, 7.459], [3.961, 9.903, 13.616], [9.9, 8.602, 11.626], [3.245, 8.834, 12.625], [8.625, 1.405, 6.349], [8.697, 6.414, 12.273], [2.862, 2.906, 7.389], [1.826, 6.92, 8.742], [10.411, 3.842, 6.3], [8.063, 4.043, 11.768], [6.499, 3.457, 7.623], [7.624, 4.631, 7.667], [4.256, 3.054, 6.468], [7.015, 5.874, 6.843], [8.949, 10.359, 5.927], [7.994, 8.852, 13.013], [7.37, 8.236, 5.801], [9.616, 9.106, 13.176], [3.783, 0.12, 7.496], [2.938, 4.565, 10.148], [3.461, 9.398, 6.465], [8.407, 7.898, 11.702], [7.291, 8.768, 9.007], [8.755, 1.414, 7.992], [0.648, 5.505, 16.727], [0.093, 1.548, 10.655], [8.384, 3.677, 10.238], [0.547, 1.847, 12.25], [4.659, 5.993, 12.027], [2.096, 7.242, 5.596], [6.136, 8.044, 8.117], [7.091, 1.838, 5.863], [2.276, 3.714, 14.378], [9.135, 4.276, 7.212], [0.604, 6.722, 6.083], [6.324, 7.329, 6.654], [3.176, 3.6, 8.848], [1.328, 0.671, 9.975], [9.992, 0.12, 13.558], [7.422, 2.388, 9.96], [7.843, 4.937, 9.23], [9.776, 2.42, 5.718], [7.496, 7.997, 10.396], [1.601, 8.438, 9.396], [1.421, 3.504, 6.882], [3.222, 7.095, 7.919], [9.97, 3.036, 10.159], [3.409, 7.758, 6.441], [8.639, 8.682, 8.048], [7.569, 5.314, 12.628], [4.869, 7.239, 5.932], [3.033, 9.684, 11.292], [10.0, 7.893, 5.818], [8.78, 8.806, 6.4], [3.82, 2.108, 13.063], [7.026, 10.352, 9.255], [6.249, 6.073, 12.084], [3.166, 3.606, 13.012], [4.05, 7.456, 12.362], [4.206, 4.858, 13.11], [5.224, 0.85, 7.272], [3.758, 9.966, 8.957], [2.491, 3.76, 11.509], [4.267, 5.414, 10.556], [0.204, 5.249, 5.463], [0.657, 6.54, 7.701], [2.358, 9.823, 9.858], [5.748, 2.313, 6.751], [9.276, 0.608, 10.473], [1.75, 6.906, 14.759], [6.389, 2.35, 20.869], [7.928, 2.438, 24.532], [0.152, 9.933, 18.633], [5.359, 2.245, 16.791], [7.386, 1.922, 19.056], [5.498, 7.581, 20.232], [7.505, 1.789, 17.013], [4.344, 1.163, 15.478], [2.678, 5.943, 24.526], [5.342, 4.129, 20.352], [10.369, 2.441, 24.475], [10.263, 8.09, 14.237], [7.93, 5.937, 24.527], [2.671, 9.442, 24.529], [10.323, 7.694, 22.518], [9.074, 7.69, 24.104], [6.346, 5.847, 20.86], [6.487, 9.438, 23.004], [2.866, 0.676, 19.281], [9.075, 0.687, 24.107], [1.468, 6.028, 20.848], [7.6, 4.185, 22.715], [8.255, 0.079, 20.07], [5.924, 7.177, 18.344], [3.821, 0.689, 24.105], [5.073, 0.688, 22.52], [7.603, 0.686, 22.719], [2.198, 4.073, 16.312], [5.074, 7.687, 22.518], [3.821, 7.691, 24.102], [3.824, 4.19, 24.106], [10.266, 0.605, 20.405], [4.004, 9.073, 20.145], [3.856, 2.72, 20.312], [1.238, 5.943, 22.999], [7.835, 7.307, 17.935], [6.239, 3.579, 18.631], [6.488, 5.937, 23.004], [7.602, 7.689, 22.717], [5.073, 4.188, 22.522], [10.325, 0.689, 22.519], [8.538, 9.117, 17.462], [10.37, 5.942, 24.472], [4.618, 0.675, 20.367], [1.06, 9.652, 20.864], [10.292, 2.265, 14.688], [2.351, 7.693, 22.71], [2.353, 0.692, 22.713], [4.186, 7.713, 15.917], [6.487, 2.435, 23.005], [9.583, 2.108, 16.758], [1.235, 9.443, 22.999], [0.965, 2.194, 20.633], [2.234, 9.242, 19.195], [10.366, 9.443, 24.474], [1.238, 2.441, 23.001], [2.676, 2.442, 24.53], [7.317, 4.818, 14.132], [5.637, 0.903, 18.668], [2.261, 7.124, 18.754], [9.408, 1.929, 18.837], [5.112, 9.438, 24.472], [9.075, 4.186, 24.102], [5.118, 2.438, 24.478], [5.12, 5.942, 24.478], [7.923, 9.438, 24.537], [2.352, 4.191, 22.715], [1.02, 2.681, 17.322], [2.202, 2.574, 19.085], [10.324, 4.187, 22.516], [2.29, 7.459, 16.591], [10.095, 0.152, 16.328], [3.933, 5.874, 20.098], [8.703, 6.46, 16.22], [6.277, 9.579, 20.829], [4.549, 6.434, 15.93], [0.274, 8.211, 16.871], [9.61, 5.475, 16.982], [2.407, 5.894, 19.712], [10.037, 9.459, 17.265], [9.24, 5.881, 18.45], [1.088, 7.796, 14.036], [0.445, 1.319, 13.717], [3.565, 2.969, 17.402], [1.842, 0.863, 14.207], [9.145, 4.06, 16.663], [5.762, 6.017, 15.451], [6.29, 4.816, 15.052], [7.755, 8.17, 19.846], [7.527, 9.446, 20.22], [1.73, 8.572, 13.107], [5.834, 3.65, 15.559], [2.567, 9.276, 17.298], [2.138, 4.639, 18.881], [3.524, 5.591, 16.471]]}, "structure_after_r2SCAN": {"cell_angstrom": [10.5, 10.5, 30.0], "elements": "Si Si O O O O Si Si O Si Si Si O O Si O O O O O Si Si Si O Si Si O O Si Si O Si O O O O O Si Si O O O O O O O O O O O Si O Si O O O Si O O O Si O O O O O O O O Si Si O O O O O Hf Hf Hf O O O Hf O O O O O Hf O Hf O Hf O O O O Hf O O Hf O Hf Hf Hf O O Hf Hf O Hf O O O O O Hf O O O O O Hf Hf Hf O Hf O Hf O O O O O O Hf O O O O O Hf O Hf O O O O B O P P P O B P O O O O B O B O O O O O", "tags": "111011101000100000101010100111110001000011100110010010100101111001100101112111111212122221212121122212221112112222121112212121122211112222221121111111111111111111111111", "positions_angstrom": [[3.641, 0.801, 14.028], [8.11, 1.024, 9.419], [1.877, 5.723, 9.818], [2.651, 1.291, 7.459], [4.04, 9.811, 13.556], [9.924, 8.575, 11.59], [3.301, 8.744, 12.588], [8.625, 1.405, 6.349], [8.741, 6.387, 12.24], [2.862, 2.906, 7.389], [1.826, 6.92, 8.742], [10.411, 3.842, 6.3], [8.18, 4.009, 11.739], [6.499, 3.457, 7.623], [7.624, 4.631, 7.667], [4.256, 3.054, 6.468], [7.015, 5.874, 6.843], [8.949, 10.359, 5.927], [8.039, 8.808, 13.005], [7.37, 8.236, 5.801], [9.66, 9.064, 13.148], [3.783, 0.12, 7.496], [2.961, 4.554, 10.155], [3.461, 9.398, 6.465], [8.433, 7.87, 11.686], [7.291, 8.768, 9.007], [8.755, 1.414, 7.992], [0.798, 5.3, 16.697], [0.119, 1.531, 10.626], [8.428, 3.663, 10.204], [0.577, 1.83, 12.214], [4.726, 5.911, 12.014], [2.096, 7.242, 5.596], [6.136, 8.044, 8.117], [7.091, 1.838, 5.863], [2.394, 3.569, 14.371], [9.135, 4.276, 7.212], [0.604, 6.722, 6.083], [6.324, 7.329, 6.654], [3.176, 3.6, 8.848], [1.356, 0.651, 9.968], [10.046, 0.079, 13.499], [7.444, 2.387, 9.952], [7.843, 4.937, 9.23], [9.776, 2.42, 5.718], [7.507, 7.989, 10.39], [1.587, 8.436, 9.371], [1.421, 3.504, 6.882], [3.222, 7.095, 7.919], [10.012, 3.009, 10.095], [3.409, 7.758, 6.441], [8.639, 8.682, 8.048], [7.655, 5.253, 12.613], [4.869, 7.239, 5.932], [3.058, 9.604, 11.265], [10.0, 7.893, 5.818], [8.78, 8.806, 6.4], [3.896, 2.019, 12.962], [7.026, 10.352, 9.255], [6.315, 5.977, 12.076], [3.241, 3.52, 12.983], [4.115, 7.374, 12.323], [4.28, 4.768, 13.086], [5.224, 0.85, 7.272], [3.758, 9.966, 8.957], [2.524, 3.734, 11.504], [4.318, 5.358, 10.538], [0.204, 5.249, 5.463], [0.657, 6.54, 7.701], [2.365, 9.8, 9.854], [5.748, 2.313, 6.751], [9.298, 0.593, 10.456], [1.773, 6.793, 14.7], [6.532, 2.081, 20.819], [8.074, 2.159, 24.488], [0.318, 9.74, 18.581], [5.523, 2.054, 16.749], [7.531, 1.674, 19.017], [5.634, 7.323, 20.206], [7.662, 1.587, 16.972], [4.426, 1.085, 15.387], [2.824, 5.664, 24.482], [5.484, 3.873, 20.316], [10.516, 2.162, 24.431], [10.319, 8.052, 14.2], [8.076, 5.658, 24.483], [2.818, 9.163, 24.485], [10.47, 7.414, 22.474], [9.221, 7.411, 24.06], [6.483, 5.588, 20.812], [6.634, 9.159, 22.96], [3.042, 0.422, 19.226], [9.222, 0.408, 24.063], [1.634, 5.736, 20.793], [7.747, 3.905, 22.671], [8.412, -0.174, 20.028], [6.082, 6.989, 18.304], [3.968, 0.41, 24.061], [5.22, 0.409, 22.476], [7.749, 0.406, 22.675], [2.358, 3.864, 16.332], [5.221, 7.408, 22.474], [3.968, 7.412, 24.058], [3.97, 3.911, 24.062], [10.411, 0.352, 20.382], [4.151, 8.82, 20.117], [4.008, 2.463, 20.266], [1.384, 5.664, 22.955], [7.994, 7.117, 17.915], [6.369, 3.324, 18.583], [6.634, 5.658, 22.96], [7.748, 7.41, 22.673], [5.22, 3.909, 22.478], [10.472, 0.41, 22.475], [8.682, 8.942, 17.441], [10.517, 5.663, 24.428], [4.789, 0.422, 20.319], [1.202, 9.39, 20.815], [10.413, 2.181, 14.677], [2.498, 7.414, 22.666], [2.499, 0.413, 22.669], [4.264, 7.532, 15.765], [6.633, 2.156, 22.961], [9.73, 1.913, 16.751], [1.382, 9.163, 22.955], [1.131, 1.921, 20.589], [2.385, 9.007, 19.165], [10.512, 9.163, 24.43], [1.385, 2.162, 22.957], [2.823, 2.163, 24.486], [7.44, 4.686, 14.093], [5.799, 0.642, 18.614], [2.399, 6.882, 18.709], [9.551, 1.7, 18.811], [5.259, 9.159, 24.428], [9.221, 3.907, 24.058], [5.265, 2.159, 24.434], [5.267, 5.663, 24.434], [8.07, 9.159, 24.493], [2.499, 3.912, 22.671], [1.18, 2.444, 17.294], [2.358, 2.306, 19.054], [10.471, 3.908, 22.472], [2.392, 7.253, 16.531], [10.237, -0.04, 16.278], [4.084, 5.619, 20.022], [8.863, 6.255, 16.203], [6.438, 9.312, 20.776], [4.666, 6.268, 15.856], [0.394, 8.015, 16.822], [9.763, 5.278, 16.98], [2.556, 5.639, 19.645], [10.181, 9.272, 17.224], [9.417, 5.694, 18.443], [1.134, 7.712, 13.994], [0.523, 1.256, 13.666], [3.741, 2.76, 17.39], [1.923, 0.763, 14.094], [9.287, 3.863, 16.684], [5.9, 5.86, 15.428], [6.432, 4.661, 15.034], [7.968, 7.918, 19.828], [7.693, 9.19, 20.182], [1.787, 8.47, 13.059], [5.998, 3.489, 15.545], [2.701, 9.039, 17.261], [2.294, 4.393, 18.792], [3.659, 5.411, 16.409]]}, "run_times": ["melt and quench of 2 cells with the learned potential PET-MAD, 64 runs (168 atoms): 2,124 to 6,098 s each on 4 vCPUs (AMD EPYC, Intel Xeon).", "r²SCAN relaxation, 128 runs (168 atoms): 118 to 1,279 s each on 16 vCPUs (AMD EPYC, Intel Xeon).", "HSE06 single point, 4 runs (168 atoms): 417 to 1,063 s each on 16 vCPUs (AMD EPYC, Intel Xeon)."]}